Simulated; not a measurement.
{"formula": "Cr23C6", "space_group": "Fm-3m", "property": "a calculation that gave no result", "of": {"calculation": "magnetocrystalline anisotropy", "settings": {"functional": "r2SCAN", "self-consistent": false}}, "method": {"name": "magnetocrystalline anisotropy, for the crystal as relaxed in r²SCAN", "program": "dft"}, "notes": ["The remaining notes are on the crystal's structure and ground state.", "r²SCAN puts the magnetic metals Cr, Fe and Co too low in energy beside many of their compounds, so one that has been made can seem unstable, most of all where that element is among its competing phases.", "r²SCAN can give a metal moments that are too large, or that the real one lacks, and can choose the wrong order."], "caution": "The crystal's structure or ground state is in some doubt; see the notes after the results.", "structure": {"cell": {"a": 10.715}, "sites": [["Cr", "4a", 0, 0, 0], ["Cr", "8c", 0.25, 0.25, 0.25], ["Cr", "32f", 0.3824, 0.3824, 0.3824], ["Cr", "48h", 0, 0.17, 0.17], ["C", "24e", 0.2733, 0, 0]], "relaxed_in": "r²SCAN", "starting_structure": "a measured one from the Crystallography Open Database"}, "ground_state": {"method": "r²SCAN", "program": "dft", "energy_above_hull_meV_per_atom": 95, "magnetic_order": "ferrimagnetic", "kind_of_order_is_decided_in_this_method": false}, "notes_on_the_results": {"notes": ["The anisotropy is not settled, since the spins' response to spin–orbit coupling comes out unstable. An unstable response may be the method's fault, or the calculated collinear order may be no minimum.", "The remaining notes are on the crystal's structure and ground state.", "The magnetic order is undecided, since most of the net moment is that of Cr spins, alone or in chains or layers, on which the other spins' couplings largely cancel, and no order was obtained that differs only in that these alternate.", "In its magnetic order, a distortion strains the crystal by up to 0.3% and shifts atoms by up to 0.07 Å, which is averaged out in the structure that is given."]}, "run_times": {"this_calculation": ["r²SCAN single point with force-theorem magnetic anisotropy, stopped by an error, 2 runs (29 atoms, 5×5×5 k-mesh, spin-polarised): 8.7 to 12 min each on 16 vCPUs (AMD EPYC).", "r²SCAN single point with force-theorem magnetic anisotropy, stopped by an error (29 atoms, 5×5×5 k-mesh, spin-polarised): 11 min on 32 vCPUs (AMD EPYC).", "Together these used 11 vCPU-hours."]}}